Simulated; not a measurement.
{"formula": "NbMoO4", "space_group": "Cmmm", "property": "lattice thermal conductivity", "of": {"temperature_K": 300}, "method": {"name": "harmonic phonons by finite displacements in r²SCAN+U", "program": "Our DFT code for the forces and phonopy 4.13 for the interpolation, with our own scripts for the force constants and sums", "known_error": "In our tests of r²SCAN, 11 of 136 crystals with a measured structure had an imaginary mode, and in 7 crystals whose lowest mode was at 20i to 73i cm⁻¹, VASP's lay within 9 cm⁻¹ of it."}, "notes": ["The remaining notes are on the crystal's structure and ground state.", "The gap in r²SCAN+U may be too narrow, but a U on Mo or W can also open a gap in a crystal that is really a metal.", "r²SCAN+U can choose the wrong magnetic order, or give one to a crystal that really has none."], "caution": "Some of these results are doubtful; see the notes after them.", "values": {"conductivity_W_per_m_K": null}, "structure": {"cell": {"a": 6.738, "b": 6.817, "c": 3.126}, "sites": [["Nb", "2a", 0, 0, 0], ["Mo", "2c", 0.5, 0, 0.5], ["O", "4g", 0.2902, 0, 0], ["O", "4j", 0, 0.187, 0.5]], "relaxed_in": "r²SCAN+U (U = 2.7 eV on Mo)", "starting_structure": "a calculated one from the Materials Project"}, "ground_state": {"method": "r²SCAN+U", "program": "our DFT code", "energy_above_hull_meV_per_atom": 13, "magnetic_order": "antiferromagnetic"}, "notes_on_the_results": {"notes": ["No conductivity was calculated, since the Boltzmann equation needs every phonon to be real.", "There are imaginary modes at 6 of the 9 wavevectors that were calculated. The lowest calculated mode is 144i cm⁻¹ at Γ. It has 60% of its kinetic energy on Nb and 30% on O, and moves the atoms mostly along c. So the crystal would distort at 0 K, unless zero-point motion prevents it. Heat can make such a structure stable, which harmonic phonons can't show.", "The remaining notes are on the crystal's structure and ground state.", "The crystal lies 13 meV per atom above another structure of this formula, one from our own calculations in space group I4_1md.", "A U works against bonds between atoms of Mo or W, and favours moments in their place: in our tests with r²SCAN, it removed the pairs of MoO₂'s measured structure, and took the real La₂Mo₂O₇ from 9 to 67 meV per atom above the hull. Here such atoms have moments and lie near enough to bond, so those moments, the structure and any gap may be false, and the crystal may seem more stable than it is."]}, "run_times": {"this_property": ["Our DFT code, r²SCAN+U single point, 43 runs (spin-polarised): from 13 s (12 atoms, 432 k-points) to 2.0 min (24 atoms, 216 k-points) on 16 vCPUs, summing to 50 min.", "Our DFT code, PBEsol+U single point, 2 runs (12 atoms, spin-polarised): 7 s (72 k-points) and 48 s (256 k-points) on 4 vCPUs.", "Our DFT code, PBEsol+U relaxation (12 atoms, 144 k-points, spin-polarised, 6 steps): 37 s on 4 vCPUs (Intel Xeon Platinum 8488C).", "Our DFT code, PBEsol+U single point with band energies, 2 runs (12 atoms, 256 k-points, spin-polarised): 19 s (bands at 30 k-points) and 62 s (bands at 144 k-points) on 4 vCPUs (Intel Xeon).", "Our DFT code, PBEsol+U DFPT permittivity and Born charges with their ground state (12 atoms, 150 k-points, 600-point k-mesh for the field's response in a reduced basis, spin-polarised): 2.0 min on 16 vCPUs (AMD EPYC).", "phonopy, phonon spectrum and thermal properties from given force constants (6 atoms): 2 s on 4 vCPUs (Intel Xeon).", "phonopy, phonon density of states from given force constants (6 atoms): 2 s on 4 vCPUs (Intel Xeon).", "Together these used 14 vCPU-hours."]}}